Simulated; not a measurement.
{"formula": "SrPtBi3", "space_group": "Pmn2_1", "property": "orbital make-up of the electronic states", "method": {"name": "r²SCAN+rVV10, with Löwdin's projections of the states", "program": "our DFT code", "known_error": "In our tests on 61 crystals, our DFT code and VASP agreed within 0.05 eV on a centre and 1 point on a share nine times in ten, but another choice of orbitals often changes a share by 10 to 60% of itself, and typically moves a centre by 0.1 eV, or by 0.3 for an early metal's d and 0.7 for a metal's p."}, "notes": ["Our DFT code projects the states on free atoms' orbitals, made orthogonal by Löwdin's method, and our own script averages over energy, so counts and shares are approximate.", "A shell's centre is the mean energy of the middle 80% of its filled states, over all its element's atoms, and its marks are the means around their 10% and 90% points. Its count includes its share of the bonds, so a formally empty shell has one too.", "Energies are from the Fermi level, and states are counted down to −12 eV, or −17 for Bi 6s and Bi 6p. A shell may have gaps between its marks, so its centre is a mean and needn't be a level. Weight in a distant band can pull a mark far out, and the centre too.", "Densities of states are of both spins, and are converged to about 5%, except beside narrow peaks and in dips. Those at the Fermi level are averaged over about 0.1 eV, so beside a steep edge they take in its tail.", "The rest of the states lies in shells that aren't named, such as most elements' outer s, or in no orbital, as between the atoms. Most metals' empty p shells aren't projected on, so their neighbours' counts and shares take in part of that weight.", "The empty d shell of Sr is projected on for the shares, and not for the counts.", "The d shell of Sr is wide enough to take in part of the neighbours' states, so its weight at the Fermi level can be too high.", "These states are calculated without spin–orbit coupling, which would split Bi 6p and Pt 5d."], "structure": {"cell": {"a": 7.057, "b": 6.464, "c": 6.531}, "sites": [["Sr", "2a", 0, 0.174, 0], ["Pt", "2a", 0, 0.5956, 0.2664], ["Bi", "2a", 0, 0.8861, 0.569], ["Bi", "4b", 0.2423, 0.3136, 0.4644]], "relaxed_in": "r²SCAN+rVV10", "starting_structure": "a calculated one from the Alexandria database"}, "values": {"filled_shells": {"Pt 5d": {"electrons_per_atom": 9.1, "centre_eV": -3.52, "lower_mark_eV": -4.7, "upper_mark_eV": -1.8}, "Bi 6s": {"electrons_per_atom": 1.9, "centre_eV": -11.17, "lower_mark_eV": -12.5, "upper_mark_eV": -6.2}, "Bi 6p": {"electrons_per_atom": 3.5, "centre_eV": -3.02, "lower_mark_eV": -5.8, "upper_mark_eV": -0.7}}, "states_at_the_fermi_level_per_eV_per_atom": 0.42, "mean_states_per_eV_per_atom_in_ranges_from_the_fermi_level": {"−1.5 to 0 eV": 0.45, "−0.3 to 0 eV": 0.43, "0 to 0.3 eV": 0.4, "0 to 1.5 eV": 0.47}, "shares_at_the_fermi_level_percent": {"Bi 6p": 65, "Pt 5d": 12, "Sr 4d": 9, "Bi 6s": 7, "the rest": 7}, "states_at_the_fermi_level_per_eV_per_atom_of_its_element": {"Sr 4d": 0.2, "Pt 5d": 0.25, "Bi 6s": 0.047, "Bi 6p": 0.45}}, "ground_state": {"method": "r²SCAN+rVV10", "program": "our DFT code", "energy_above_hull_meV_per_atom": 97, "magnetic_order": "none"}, "repeats": [{"of": "the analysis of the shells", "report": ["Our own script projected VASP's r²SCAN+rVV10 states of our DFT code's structure on free atoms' orbitals, made orthogonal by Löwdin's method, so counts and shares are approximate.", "Filled states per atom, of the shells that this analysis covers, with their centre, and in brackets their mean energies around the 10% and the 90% mark: Pt 5d, 9.1 electrons at −3.51 eV (−4.73 to −1.82); Bi 6s, 1.9 electrons at −11.18 eV (−12.53 to −6.09); Bi 6p, 3.5 electrons at −3.01 eV (−5.77 to −0.66).", "Energies are from the Fermi level, and states are counted down to −12 eV, or −17 for Bi 6s and Bi 6p. A shell may have gaps between its marks, and a little weight in a distant band can pull either one far out."]}, {"of": "the analysis of the Fermi level", "report": ["Our own script projected VASP's r²SCAN+rVV10 states of our DFT code's structure on free atoms' orbitals, made orthogonal by Löwdin's method, so counts and shares are approximate.", "States at the Fermi level, per eV and per atom of each element: Sr 4d 0.212, Pt 5d 0.269, Bi 6s 0.051 and Bi 6p 0.484. So the states there are 9% Sr 4d, 12% Pt 5d, 7% Bi 6s, 65% Bi 6p and 7% in other orbitals. The d shell of Sr is wide enough to take in part of its neighbours' states, so its share can be too high.", "All the states, of both spins, per eV and atom: 0.450 at the Fermi level. Below it they average 0.426 over 0.3 eV and 0.455 over 1.5 eV, and above it 0.399 and 0.467.", "Within 1.5 eV of the Fermi level, and averaged over about 0.1 eV, that density is highest (0.59) at −0.70 eV. It is lowest (0.36) at +0.25 eV."]}], "notes_on_the_results": {"notes": ["Within 1.5 eV of the Fermi level the density of states, per eV and atom and averaged over about 0.1 eV, is highest (0.59) at −0.70 eV. Within 1.5 eV of the Fermi level it is lowest (0.36) at +0.25 eV."]}, "run_times": {"this_property": ["Our DFT code, r²SCAN+rVV10 single point with density of states, 2 runs (10 atoms, 180 k-points, 10×10×10 k-mesh for the density of states): 66 to 74 s each on 16 vCPUs (AMD EPYC).", "Of these, the runs added for the analysis of the shells (methods run: r²SCAN+rVV10) used 20 vCPU-minutes.", "Of these, the runs added for the analysis of the Fermi level (methods run: r²SCAN+rVV10) used 18 vCPU-minutes.", "A calculation may also rest on runs that weren't added for it."]}}